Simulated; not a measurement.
{"formula": "SrRu4P3", "space_group": "P4/mmm", "property": "electric field gradients and quadrupole couplings", "method": {"name": "r²SCAN", "program": "dft", "known_error": "In our tests on 74 crystals, 83 quadrupole couplings of various elements lay typically 10% from the measured ones, and within 25% four times in five, though small ones can be far off."}, "notes": ["The gradients are for atoms at rest. Vzz is the tensor's principal value of largest size. A coupling is the size of eQVzz/h, for the isotope's tabulated quadrupole moment Q (Stone, IAEA, INDC(NDS)-0833, 2021). A site's number counts its element's sites in the structure's order."], "caution": "Some of these results are doubtful; see the notes after them.", "values": {"sites": {"Sr": {"Vzz_1e21_V_per_m2": -5.01, "asymmetry": 0.0, "isotope": "87Sr", "quadrupole_coupling_size_MHz": 36.9, "highest_NQR_line_MHz": 6.15}, "Ru": {"Vzz_1e21_V_per_m2": 4.04, "asymmetry": 0.17, "Vzz_axis": "along c", "isotope": "101Ru", "quadrupole_coupling_size_MHz": 44.9, "highest_NQR_line_MHz": 13.4}, "P1": {"Vzz_1e21_V_per_m2": -0.45, "asymmetry": 0.0}, "P2": {"Vzz_1e21_V_per_m2": 1.43, "asymmetry": 0.0}}}, "structure": {"cell": {"a": 3.991, "c": 8.352}, "sites": [["Sr", "1a", 0, 0, 0], ["Ru", "4i", 0, 0.5, 0.3352], ["P", "1b", 0, 0, 0.5], ["P", "2h", 0.5, 0.5, 0.2035]], "relaxed_in": "r²SCAN", "starting_structure": "a calculated one from the Alexandria database"}, "ground_state": {"method": "r²SCAN", "program": "dft", "energy_above_hull_meV_per_atom": 69, "magnetic_order": "none"}, "notes_on_the_results": {"notes": ["By Löwdin's projections, Ru's d orbitals hold 7.50 electrons, and dxy + dx²−y² − (dxz + dyz)/2 − dz² is −0.13, with z along the axis of Vzz. These counts move charge from anions to cations, so they compare only between sites with like neighbours, and to about 0.03 electron. A positive imbalance makes Vzz more positive, but uneven p orbitals, which aren't counted, often outweigh it.", "At Sr, P1 and P2, a coarser mesh of k-points may change the gradient by up to a quarter, or by 0.04 × 10²¹ V/m² where it is small."]}, "run_times": {"this_property": ["r²SCAN single point with electric field gradients (8 atoms, 3,072 k-points): 11 s on 16 vCPUs (AMD EPYC).", "r²SCAN single point with electric field gradients (8 atoms, 1,440 k-points): 18 s on 4 vCPUs (AMD EPYC).", "r²SCAN single point (8 atoms, 648 k-points): 14 s on 4 vCPUs (AMD EPYC).", "Together these used 5.1 vCPU-minutes."]}}